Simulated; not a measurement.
{"formula": "Fe4Rh5Au", "space_group": "P4/mmm", "property": "magnetic ground state among collinear orders", "method": {"name": "r²SCAN", "program": "dft", "known_error": "On metals of V to Ni other than oxides and halides in our tests, it told rightly whether a magnet has a net moment or is an antiferromagnet in 82 of 96, made strong magnets' net moments 14% too large on average, and gave moments to 13 of 22 that have no magnetic order. Its competing phases and elements may have used any of our builds. Put on one zero, their energies agreed within 0.13 meV per atom in nine of ten, but about one magnetic run in fifty ended in another state."}, "notes": ["The moments are spins alone, and a site's is that within a sphere whose radius is about 0.4 of its atom's shortest bond.", "A label such as Fe1 counts that element's sites, in the structure's order.", "The values with spin–orbit coupling rest on a further run, with no atom moved and the spins started along c. All the others leave it out.", "Moments that are too large can reverse the polarisation's sign, as they do in iron.", "r²SCAN puts the magnetic metals Cr, Fe and Co too low in energy beside many of their compounds, so one that has been made can seem unstable, most of all where that element is among its competing phases.", "In our tests r²SCAN made most magnetic metals' net moments too large, a few by over half. A weak moment can be several times too large, and even a large one may not be real.", "The magnetic orders were compared without spin–orbit coupling, which is strong on Rh, and can change which is lowest."], "caution": "Some of these results are doubtful; see the notes after them.", "structure": {"cell": {"a": 2.999, "c": 15.49}, "sites": [["Fe", "2g", 0, 0, 0.0974], ["Fe", "2g", 0, 0, 0.2926], ["Rh", "1c", 0.5, 0.5, 0], ["Rh", "2h", 0.5, 0.5, 0.1918], ["Rh", "2h", 0.5, 0.5, 0.3788], ["Au", "1b", 0, 0, 0.5]], "relaxed_in": "r²SCAN", "starting_structure": "a calculated one from the Alexandria database"}, "values": {"magnetic_order": "ferromagnetic", "kind_of_order_is_decided_in_this_method": true, "net_moment_μB_per_formula_unit": 18.51, "magnetisation_T": 1.55, "site_moments_μB": {"Fe1": 3.47, "Fe2": 3.4, "Rh1": 1.11, "Rh2": 1.1, "Rh3": 0.95}, "spin_polarisation_at_fermi_level_percent": -62, "with_spin_orbit": {"sizes_of_spin_moments_μB": {"Fe": 3.43, "Rh": {"from": 0.95, "to": 1.11}}, "net_spin_moment_μB_per_formula_unit": 18.54}, "without_it_on_the_same_k_points": {"sizes_of_spin_moments_μB": {"Fe": 3.44, "Rh": {"from": 0.96, "to": 1.11}}, "net_spin_moment_μB_per_formula_unit": 18.58}, "list_of_orders": [{"order": "parallel spins", "energy_meV_per_magnetic_atom": 0}, {"order": "spins opposed in none of the Fe1–Fe1 pairs at 3.00 Å, none at 3.02 Å, none of the Fe1–Fe2 pairs at 3.02 Å and all of the Fe2–Fe2 pairs at 6.43 Å", "energy_meV_per_magnetic_atom": 16.1}, {"order": "spins opposed in none of the Fe1–Fe1 pairs at 3.00 Å, all at 3.02 Å, none of the Fe1–Fe2 pairs at 3.02 Å and none of the Fe2–Fe2 pairs at 6.43 Å", "energy_meV_per_magnetic_atom": 53}, {"order": "spins opposed in all of the Fe1–Fe1 pairs at 3.00 Å, all at 3.02 Å, all of the Fe1–Fe2 pairs at 3.02 Å and none of the Fe2–Fe2 pairs at 6.43 Å", "energy_meV_per_magnetic_atom": 171}]}, "ground_state": {"method": "r²SCAN", "program": "dft", "energy_above_hull_meV_per_atom": 1}, "notes_on_the_results": {"notes": ["By their coarse meshes of k-points, the list's energies can be several meV off.", "The polarisation is averaged over about 0.1 eV, and is negative since it favours the minority spin.", "The crystal's relaxation moved far from the starting structure.", "This is the lowest state found from 33 collinear starts. The list's distances and energies, per Fe, are from rougher runs with fewer k-points, on the structure relaxed from parallel spins. With the two compared states relaxed and with the full k-points, the best other state lies 12.3 meV per Fe higher. The list leaves out further states, from +64 up."]}}